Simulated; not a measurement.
{"formula": "AgMn4O8", "space_group": "C2/m", "property": "Bader charges", "method": {"name": "r²SCAN+U (U = 1.7 eV on Mn), with Bader's analysis of the density", "program": "our DFT code", "known_error": "In our tests on over 100 crystals, our DFT code's and VASP's mean charges of an element differed by 0.01 e in the median, and by about 0.3 e at most, in perchlorates, where our DFT code's match a calculation with all the electrons."}, "notes": ["Sites are numbered by element in the order of the structure's list, and are given only where an element's atoms differ by 0.05 e or more.", "A Bader charge is not an oxidation state: in a salt it's usually smaller, and in an alloy it also counts how the atoms share the space.", "Our own script averages the atoms' charges, and gives any maximum of the density on a bond between two like atoms of a non-metal or metalloid to those atoms.", "Electrons between the atoms, as in an electride, count as an atom's unless the density has a maximum there.", "The remaining notes are on the crystal's structure and ground state.", "The crystal lies 78 meV per atom above another structure of this formula, one from OQMD in space group I4/m.", "r²SCAN+U can choose the wrong magnetic order, or give one to a crystal that really has none."], "caution": "The crystal's structure or ground state is in some doubt; see the notes after the results.", "values": {"mean_charges_e": {"Ag": 0.84, "Mn": 1.93, "O": -1.07}, "charges_of_unlike_sites_e": {"Mn1": 1.89, "Mn2": 1.97}, "mean_basin_volumes_Å3": {"Ag": 21.2, "Mn": 7.2, "O": 13.6}}, "structure": {"cell": {"a": 10.252, "b": 5.725, "c": 7.646, "beta": 131.88}, "sites": [["Ag", "2a", 0, 0, 0], ["Mn", "4h", 0, 0.249, 0.5], ["Mn", "4i", 0.2563, 0, 0.5155], ["O", "4i", 0.1681, 0, 0.6669], ["O", "4i", 0.332, 0, 0.3428], ["O", "8j", 0.0875, 0.242, 0.3201]], "relaxed_in": "r²SCAN+U (U = 1.7 eV on Mn)", "starting_structure": "a calculated one from the Alexandria database"}, "ground_state": {"method": "r²SCAN+U", "program": "our DFT code", "energy_above_hull_meV_per_atom": 78, "magnetic_order": "ferromagnetic"}, "notes_on_the_results": {"notes": ["The basins leave out 5% of the cell, where the density is under 0.001 electrons per bohr³.", "The remaining notes are on the crystal's structure and ground state.", "The crystal comes out as a metal with its U, which suits insulators: a U favours moments, and an order of charges or orbitals that would open a gap can be missed."]}, "run_times": {"this_property": ["Our DFT code, r²SCAN+U single point with Bader charges (13 atoms, 600 k-points, spin-polarised): 59 s on 16 vCPUs (Intel Xeon)."]}}